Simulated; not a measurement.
{"formula": "Y6ZrS8", "space_group": "Fm-3m", "property": "magnetic moments under pressure", "method": {"name": "r²SCAN, from cells of slightly less and more volume with the shape and atoms relaxed, at 0 K", "program": "dft", "known_error": "In our tests of r²SCAN on three strongly magnetic metals, the net moment's fall with pressure was within 12% of the measured one in two of them, but three times too small in YFe₂, and in 29 crystals whose d ln m/d ln V was 1 or more, another meta-GGA found no magnetic order in half, and typically differed by a factor of two in the rest."}, "caution": "The crystal's structure or ground state is in some doubt; see the notes after the results.", "structure": {"cell": {"a": 10.96}, "sites": [["Y", "24d", 0, 0.25, 0.25], ["Zr", "4a", 0, 0, 0], ["S", "8c", 0.25, 0.25, 0.25], ["S", "24e", 0.2453, 0, 0]], "relaxed_in": "r²SCAN", "starting_structure": "a calculated one from the Alexandria database"}, "values": {"log_moment_slope_with_log_volume": 7.31, "hydrostatic_bulk_modulus_GPa": 87.9}, "ground_state": {"method": "r²SCAN", "program": "dft", "energy_above_hull_meV_per_atom": 40, "magnetic_order": "antiferromagnetic"}, "notes_on_the_results": {"notes": ["With 2% less and more volume (steps of 0.02 in ln V), and the shape and atoms relaxed, in the same magnetic order, the pressure changes by +1.83 and −1.68 GPa, which is a bulk modulus of 87.9 GPa.", "The integral of the spin density's size, which is 0.06 μB per atom, changes by −16.69% when squeezed and by +12.55% when stretched, so d ln m/d ln V is 7.31.", "The remaining notes are on the crystal's structure and ground state.", "DFT often gives a metal weak moments that the real one lacks, so this one's may not be real."]}, "run_times": {"this_property": ["r²SCAN relaxation in a fixed cell, 6 runs (30 atoms, 150 k-points, spin-polarised): from 24 s (1 step) to 2.0 min (3 steps) on 16 vCPUs, summing to 6.8 min."]}}